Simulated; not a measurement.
{"formula": "Ti3AlO", "space_group": "Pm-3m", "property": "a calculation that gave no result", "of": {"calculation": "magnetocrystalline anisotropy", "settings": {"functional": "r2SCAN", "self-consistent": false}}, "method": {"name": "magnetocrystalline anisotropy, for the crystal as relaxed in r²SCAN", "program": "dft"}, "caution": "The crystal's structure or ground state is in some doubt; see the notes after the results.", "structure": {"cell": {"a": 4.107}, "sites": [["Ti", "3c", 0, 0.5, 0.5], ["Al", "1a", 0, 0, 0], ["O", "1b", 0.5, 0.5, 0.5]], "relaxed_in": "r²SCAN", "starting_structure": "a calculated one from the Open Quantum Materials Database"}, "ground_state": {"method": "r²SCAN", "program": "dft", "energy_above_hull_meV_per_atom": 85, "magnetic_order": "ferromagnetic", "kind_of_order_is_decided_in_this_method": false}, "notes_on_the_results": {"notes": ["No orbital moments are given, since the spins' response to spin–orbit coupling could not be solved. By its cubic symmetry the crystal has no anisotropy of second order.", "The remaining notes are on the crystal's structure and ground state.", "Another structure of this formula, one from OQMD in space group Cmcm, lies 83 meV per atom below the crystal.", "The magnetic order is undecided, since the lowest states are too close to rank with confidence. DFT often gives a metal weak moments that the real one lacks, so this one's may not be real."]}, "run_times": {"this_calculation": ["r²SCAN single point with force-theorem magnetic anisotropy, stopped by an error (5 atoms, 9×9×9 k-mesh, spin-polarised): 8 s on 16 vCPUs (AMD EPYC)."]}}